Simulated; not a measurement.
{"formula": "YScW2C3", "space_group": "Cm", "property": "orbital make-up of the electronic states", "method": {"name": "r²SCAN, with Löwdin's projections of the states", "program": "our DFT code", "known_error": "In our tests on 61 crystals, our DFT code and VASP agreed within 0.05 eV on a centre and 1 point on a share nine times in ten, but another choice of orbitals often changes a share by 10 to 60% of itself, and typically moves a centre by 0.1 eV, or by 0.3 for an early metal's d and 0.7 for a metal's p."}, "notes": ["Our DFT code projects the states on free atoms' orbitals, made orthogonal by Löwdin's method, and our own script averages over energy, so counts and shares are approximate.", "A shell's centre is the mean energy of the middle 80% of its filled states, over all its element's atoms, and its marks are the means around their 10% and 90% points. Its count includes its share of the bonds, so a formally empty shell has one too.", "Energies are from the Fermi level, and states are counted down to −17 eV. A shell may have gaps between its marks, so its centre is a mean and needn't be a level. Weight in a distant band can pull a mark far out, and the centre too.", "Densities of states are of both spins, and are converged to about 5%, except beside narrow peaks and in dips. Those at the Fermi level are averaged over about 0.1 eV, so beside a steep edge they take in its tail.", "The rest of the states lies in shells that aren't named, such as most elements' outer s, or in no orbital, as between the atoms. Most metals' empty p shells aren't projected on, so their neighbours' counts and shares take in part of that weight.", "The d shells of Y and Sc are wide enough to take in part of the neighbours' states, so their weight in the filled states and at the Fermi level can be too high.", "These states are calculated without spin–orbit coupling, which would split W 5d."], "values": {"filled_shells": {"Y 4d": {"electrons_per_atom": 2.1, "centre_eV": null, "lower_mark_eV": null, "upper_mark_eV": -0.6}, "Sc 3d": {"electrons_per_atom": 1.8, "centre_eV": -2.59, "lower_mark_eV": null, "upper_mark_eV": -0.6}, "W 5d": {"electrons_per_atom": 4.7, "centre_eV": -3.45, "lower_mark_eV": null, "upper_mark_eV": -0.7}, "C 2p": {"electrons_per_atom": 3.3, "centre_eV": -3.86, "lower_mark_eV": -5.8, "upper_mark_eV": -2.0}}, "states_at_the_fermi_level_per_eV_per_atom": 0.24, "mean_states_per_eV_per_atom_in_ranges_from_the_fermi_level": {"−1.5 to 0 eV": 0.45, "−0.3 to 0 eV": 0.22, "0 to 0.3 eV": 0.3, "0 to 1.5 eV": 0.39}, "shares_at_the_fermi_level_percent": {"W 5d": 44, "Y 4d": 16, "Sc 3d": 16, "C 2p": 14, "the rest": 9}, "states_at_the_fermi_level_per_eV_per_atom_of_its_element": {"Y 4d": 0.27, "Sc 3d": 0.26, "W 5d": 0.37, "C 2p": 0.079}}, "structure": {"cell": {"a": 11.491, "b": 3.259, "c": 5.593, "beta": 111.18}, "sites": [["Y", "2a", 0, 0, 0], ["Sc", "2a", 0.2239, 0, 0.6554], ["W", "2a", 0.4524, 0, 0.4902], ["W", "2a", 0.7613, 0, 0.1447], ["C", "2a", 0.357, 0, 0.0789], ["C", "2a", 0.6106, 0, 0.8065], ["C", "2a", 0.8522, 0, 0.5559]], "relaxed_in": "r²SCAN", "starting_structure": "a calculated one from the Open Quantum Materials Database"}, "ground_state": {"method": "r²SCAN", "program": "our DFT code", "energy_above_hull_meV_per_atom": 25, "magnetic_order": "none"}, "notes_on_the_results": {"notes": ["Part of Y 4d lies far down, among the s bands, which pull its lower mark down to −9.7 eV, and can pull its centre too, which comes out at −3.13 eV, so neither is given as a value.", "Part of Sc 3d lies far down, among the s bands, which pull its lower mark down to −8.0 eV, so that isn't given as a value.", "Part of W 5d lies far down, among the s bands, which pull its lower mark down to −8.5 eV, so that isn't given as a value.", "Within 1.5 eV of the Fermi level the density of states, per eV and atom and averaged over about 0.1 eV, is highest (0.59) at +0.40 eV. It stays above half of that from +0.12 to +1.48 eV. Within 1.5 eV of the Fermi level it is lowest (0.22) at −0.20 eV."]}, "run_times": {"this_property": ["Our DFT code, r²SCAN single point with density of states (7 atoms, 847 k-points, 5,733-point k-mesh for the density of states): 58 s on 16 vCPUs (AMD EPYC)."]}}